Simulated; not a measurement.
{"formula": "Fe2Co", "space_group": "I4/mmm", "property": "relaxed structure and formation energy", "method": {"name": "r²SCAN", "program": "dft", "known_error": "On magnetic metals in our tests, it missed measured formation enthalpies by 0.08 eV per atom and volumes by 2% on average. Its competing phases and elements may have used one too. Put on one zero, their energies agreed within 0.13 meV per atom in nine of ten, but about one magnetic run in fifty ended in another state."}, "notes": ["A learned potential took the relaxation's first steps, and DFT finished it. No distortion of lower symmetry was looked for, except any that an order of spins or orbitals brings, so the crystal may be unstable against one.", "The hull is built from a list of measured and predicted phases of these elements, in the same method. Most of those were relaxed by a learned potential and then loosely by DFT, which in a few left the potential's cell as it was.", "In our tests the cohesive energies of 22 transition metals missed by 0.4 eV per atom on average, and a compound carries its elements' errors in proportion.", "The states at the Fermi level are averaged over about 0.1 eV.", "The formation energy is relative to ferromagnetic bcc Fe and ferromagnetic fcc Co (lower in r²SCAN than its usual form).", "r²SCAN puts the magnetic metals Cr, Fe and Co too low in energy beside many of their compounds, so one that has been made can seem unstable, most of all where that element is among its competing phases. In our tests, the formation energies of CoSb, Co₂P, Zr₂Co, HfCo₂, FeGe, FeSi and Cr₃Si lay about 0.1 to 0.2 eV per atom above measured ones, but those of Pt's alloys with Cr or Fe (CrPt₃, FePt, FePt₃ and Fe₃Pt) lay about as far below.", "r²SCAN can give a metal moments that are too large, or that the real one lacks, and can choose the wrong order."], "caution": "Some of these results are doubtful; see the notes after them.", "structure": {"cell": {"a": 2.833, "c": 8.612}, "sites": [["Fe", "4e", 0, 0, 0.3367], ["Co", "2a", 0, 0, 0]], "relaxed_in": "r²SCAN", "before_relaxation": {"source": "a calculated one from the Alexandria database", "space_group": "I4/mmm", "cell": {"a": 2.844, "c": 8.605}, "sites": [["Fe", "4e", 0, 0, 0.335], ["Co", "2a", 0, 0, 0]]}}, "values": {"formation_energy_eV_per_atom": -0.166, "energy_above_hull_meV_per_atom": 0, "cohesive_energy_eV_per_atom": 4.85, "band_gap_eV": 0.0, "states_at_fermi_level_per_eV_per_atom": 0.31, "unenhanced_sommerfeld_coefficient_mJ_per_K2_per_mol_of_atoms": 0.72, "density_g_per_cm3": 8.2, "volume_Å3_per_atom": 11.52, "magnetic_order": "ferromagnetic", "kind_of_order_is_decided_in_this_method": true, "net_moment_μB_per_formula_unit": 7.44, "dimensions_of_bonding": 3, "is_polar": false, "nearest_neighbours_Å": {"Fe–Co": 2.45}, "neighbours": {"Fe": "5 Co (4 at 2.45 and 1 at 2.90 Å) and 9 Fe (4 at 2.50, 1 at 2.81 and 4 at 2.83 Å)", "Co": "10 Fe (8 at 2.45 and 2 at 2.90 Å) and 4 Co at 2.83 Å"}, "lowest_mixture_of_other_formulas": [{"formula": "Fe5Co3", "space_group": "Im-3m", "share_of_atoms": 0.533, "formation_energy_eV_per_atom": -0.182, "structure_is_from": "the Materials Project"}, {"formula": "Fe5Co2", "space_group": "R-3m", "share_of_atoms": 0.467, "formation_energy_eV_per_atom": -0.146, "structure_is_from": "Alexandria"}], "energy_above_that_mixture_meV_per_atom": -1}, "notes_on_the_results": {"notes": ["Another structure of this formula, one from Alexandria in space group Cmmm, lies 3 meV per atom above the crystal, which counts as a tie, and has nearly the same volume."]}, "run_times": {"relaxation_and_ground_state": ["The learned potential PET-OMat, first guess at the structure, which DFT may not use (3 atoms): 9 s on 4 vCPUs (AMD EPYC).", "r²SCAN single point, 14 runs: from 5 s (3 atoms, 243 k-points, spin-polarised) to 20 s (6 atoms, 1,296 k-points, spin-polarised) on 4 vCPUs (AMD EPYC), summing to 2.2 min.", "r²SCAN single point, 2 runs (12 atoms, spin-polarised): 10 s (432 k-points, light settings) and 17 s (648 k-points) on 16 vCPUs (AMD EPYC).", "r²SCAN relaxation, 2 runs (spin-polarised): 12 s (3 atoms, 1,125 k-points, 5 steps) and 15 s (6 atoms, 486 k-points, 7 steps) on 4 vCPUs (AMD EPYC).", "r²SCAN relaxation, 5 runs (spin-polarised): from 10 s (6 atoms, 540 k-points, 8 steps) to 29 s (12 atoms, 648 k-points, 7 steps) on 16 vCPUs (AMD EPYC), summing to 81 s.", "r²SCAN single point, 2 runs (spin-polarised, light settings): 48 s (3 atoms, 1,200 k-points) and 62 s (6 atoms, 600 k-points) on 4 vCPUs (AMD EPYC).", "r²SCAN single point with band energies (3 atoms, 6,561 k-points, bands at 544 k-points, spin-polarised): 10 s on 16 vCPUs (AMD EPYC).", "Together these used 50 vCPU-minutes."]}}